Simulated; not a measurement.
{"formula": "RhCu5Al6", "space_group": "Cmmm", "property": "optical response and colour of a metal", "method": {"name": "r²SCAN", "program": "dft", "known_error": "In our tests on 21 metals, its reflectance near 633 nm missed the measured one by 4 percentage points in the median, but by 19 to 28 in copper, TiN and AuAl₂, and in an earlier test by 38 in VN."}, "notes": ["The spectrum is that of independent particles, without local fields or spin–orbit coupling. The free electrons' damping isn't calculated, but taken as 0.1 eV. The transitions between bands are smeared by 0.1 eV, and their lifetimes, which would smooth peaks and dips, are left out.", "A reflectance is a flat surface's at normal incidence, and the colour is that of its mirror reflection in daylight. They and ε are means over polarisations. The film is free-standing and has that mean ε, and the sunlight is AM1.5G. The sphere is far smaller than the wavelength, and a value for a range is a mean over photon energy.", "r²SCAN puts the filled d bands of Cu too high, so any transitions from them begin too low, in a true metal by some tenths of an eV.", "The lowest plasmon is taken as the first energy at which ε₁ rises through zero with an ε₂ under 2, or under 5 if that zero is sharp. The strongest peak of energy loss can lie far higher. Over 8 eV ε₁ often grazes zero, so the plasmon can be many eV wide, and another zero could have counted. Its energy hasn't been tested against measurement."], "structure": {"cell": {"a": 4.184, "b": 12.553, "c": 5.917}, "sites": [["Rh", "2a", 0, 0, 0], ["Cu", "2d", 0, 0, 0.5], ["Cu", "4i", 0, 0.3361, 0], ["Cu", "4j", 0, 0.3298, 0.5], ["Al", "4l", 0, 0.5, 0.2547], ["Al", "8n", 0, 0.1671, 0.2478]], "relaxed_in": "r²SCAN", "starting_structure": "a calculated one from the Alexandria database"}, "values": {"unscreened_plasma_energy_of_free_electrons_eV": 5.17, "least_unscreened_plasma_energy_over_polarisations_eV": 4.79, "polarisation_of_plasmon_and_onset": "along a", "lowest_plasmon_eV": 16.93, "interband_onset_eV": null, "reflectance_percent": {"450 nm": 63, "550 nm": 63, "633 nm": 62, "650 nm": 61}, "permittivity_at_633_nm": {"ε1": -2.8, "ε2": 29}, "interband_ε2": {"0.5 eV": 72, "0.75 eV": 48, "1 eV": 34, "1.25 eV": 28, "1.5 eV": 31, "2 eV": 29, "3 eV": 16, "5 eV": 6.9}, "plasmonic_quality_−ε1/ε2_at_633_nm": 0.09, "colour_CIELAB": {"L*": 83, "a*": -2, "b*": 0, "C*": 2}, "sunlight_absorbed_by_an_opaque_piece_percent": 35, "daylight_through_a_10_nm_film_percent": 15, "width_of_hyperbolic_range_eV": 0.0, "absorption_of_a_small_sphere_in_water_um2_per_um3": {"400 to 700 nm": 12, "700 to 1350 nm": 4.5}, "mean_interband_ε2_from_800_to_2500_nm": 40}, "ground_state": {"method": "r²SCAN", "program": "dft", "energy_above_hull_meV_per_atom": 18, "magnetic_order": "none"}, "notes_on_the_results": {"notes": ["The free electrons' plasma energy is 5.17 eV (5.8 along a, 4.9 along b and 4.8 along c). The plasmon is given for light polarised along a, where the crystal conducts best. With the transitions between bands, the lowest plasmon lies at 16.93 eV, where that polarisation's ε₁ rises through zero and ε₂, with the free electrons' part, is 0.64.", "For light polarised along a, the ε₂ of the transitions between bands is already over 1 at 0.3 eV, the lowest energy that is looked at, so no onset is given. A clear window, in which it stays under 1 just above the plasmon, is looked for only where the plasmon lies under 5 eV.", "At 633 nm, depending on the polarisation, it reflects 63% along a, 62% along b and 59% along c, a contrast of 4 points.", "The absorption of a small sphere of it in water has no strong, clear peak between 0.5 and 5 eV, but rises to 73 μm² per μm³ by 5 eV. The sphere's plasmon needs ε₁ near −3.5 and a small ε₂.", "From 1.28 eV to 1.92 eV, ε₁ is negative for one polarisation and positive for another. But to count as hyperbolic it has to be larger in size than ε₂ in both, and no such range is 0.05 eV wide. Within that stretch it comes nearest at 1.72 eV, where ε is −6.6 + 30i along a, 5.6 + 30i along b and −0.51 + 29i along c."]}, "run_times": {"this_property": ["r²SCAN single point with independent-particle optics (12 atoms, 384 k-points, 121 bands, k·p interpolation between the k-points): 2.1 min on 4 vCPUs (AMD EPYC)."]}}